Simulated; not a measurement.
{"formula": "Ca6Si3O11(OH)2", "space_group": "P-1", "property": "refractive index and optical absorption", "method": {"name": "r²SCAN by independent particles, moved to HSE06's gap, without excitons, local fields, phonons or spin–orbit coupling", "program": "dft", "known_error": "In our tests on 54 crystals with direct gaps over 1.2 eV, it missed the refractive index measured below the gap by 3% on average, while Abbe numbers were about a quarter too high, and absorption near the edge was often only half the measured."}, "notes": ["The onsets share the error of HSE06's gap. In our tests on 19 crystals other than halides to which it gave over 6 eV, HSE06 missed the measured gap, mostly an edge of absorption, by 0.65 eV on average, and was usually too narrow.", "The remaining notes are on the crystal's structure and ground state.", "The gap in r²SCAN is typically 20 to 30% too narrow, by our tests."], "structure": {"cell": {"a": 6.815, "b": 6.923, "c": 12.852, "alpha": 90.95, "beta": 97.67, "gamma": 98.15}, "sites": [["Ca", "2i", 0.0636, 0.035, 0.3233], ["Ca", "2i", 0.0948, 0.4765, 0.7041], ["Ca", "2i", 0.1833, 0.8118, 0.1248], ["Ca", "2i", 0.3095, 0.7956, 0.5124], ["Ca", "2i", 0.3914, 0.4724, 0.2901], ["Ca", "2i", 0.4214, 0.8036, 0.899], ["H", "2i", 0.303, 0.9694, 0.7278], ["H", "2i", 0.434, 0.8859, 0.3238], ["Si", "2i", 0.1129, 0.2888, 0.0979], ["Si", "2i", 0.2155, 0.3006, 0.509], ["Si", "2i", 0.3105, 0.2824, 0.8841], ["O", "2i", 0.0222, 0.2171, 0.5659], ["O", "2i", 0.1101, 0.8102, 0.9473], ["O", "2i", 0.1173, 0.1824, 0.8038], ["O", "2i", 0.1156, 0.4907, 0.1641], ["O", "2i", 0.1416, 0.3718, 0.3911], ["O", "2i", 0.2437, 0.1547, 0.1776], ["O", "2i", 0.2471, 0.3329, 1], ["O", "2i", 0.2644, 0.8366, 0.7004], ["O", "2i", 0.3107, 0.7959, 0.3153], ["O", "2i", 0.3356, 0.4853, 0.5829], ["O", "2i", 0.3458, 0.1285, 0.4866], ["O", "2i", 0.3864, 0.4874, 0.8315], ["O", "2i", 0.4863, 0.147, 0.9092]], "relaxed_in": "r²SCAN", "starting_structure": "a measured one from the Crystallography Open Database"}, "values": {"refractive_index_at_long_wavelengths": 1.66, "electronic_permittivity": 2.76, "refractive_index_at_589_nm": 1.68, "refractive_index_at_589_nm_by_polarisation": {"at 20° from b": 1.67, "at 40° from c": 1.68, "at 48° from a": 1.68}, "birefringence_at_long_wavelengths": 0.013, "birefringence_at_589_nm": 0.014, "abbe_number": 63, "onset_of_direct_absorption_at_1_per_μm_eV": 6.69, "onset_above_band_gap_eV": 0.35, "onset_of_direct_absorption_at_10_per_μm_eV": 7.53, "direct_absorption_at_589_nm_per_μm": 0, "efficiency_of_an_ideal_solar_cell_0.5_μm_thick_by_direct_absorption_percent": 0.0}, "measured": ["Measured: refractive index 1.661 (dellaite, at 589 nm, triclinic)."], "ground_state": {"method": "r²SCAN", "program": "dft", "energy_above_hull_meV_per_atom": 0, "magnetic_order": "none"}, "notes_on_the_results": {"notes": ["Every transition is moved up by 1.08 eV, which makes the least direct gap 6.35 eV, as in HSE06. That is also its band gap.", "The transition across r²SCAN's least direct gap, at Γ, is forbidden or nearly so: its Kane energy 2|p|²/m is under 0.01 eV. The first transition at that point whose mean Kane energy is 1 eV or more lies 0.62 eV higher.", "Direct absorption that is under 1 per μm, but can still matter in a thick piece, begins at the least direct gap of 6.35 eV.", "Some polarisation reaches 1 per μm at 6.59 eV, and at 6.95 eV all of them do, a spread of 0.37 eV. The first polarisation lies at 18° from c and the last at 51° from b, 83° apart.", "Up to 13 eV, the mean ε₂, smoothed by 0.1 eV, has a peak of 3.6 at 11.6 eV."]}, "run_times": {"this_property": ["HSE06 single point with band energies (48 atoms, 12 k-points, bands at 6 k-points): 40 s on 16 vCPUs (AMD EPYC).", "r²SCAN single point with independent-particle optics (48 atoms, 32 k-points, 16-point k-mesh for the optics, 345 bands, k·p interpolation between the k-points): 75 s on 16 vCPUs (AMD EPYC).", "r²SCAN single point with independent-particle optics (48 atoms, 32 k-points, 1 k-point for the optics, 146 empty bands): 35 s on 16 vCPUs (AMD EPYC).", "Together these used 40 vCPU-minutes."]}}